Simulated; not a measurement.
{"formula": "LaMg2MnN4", "space_group": "Pmn2_1", "property": "a calculation that gave no result", "of": {"calculation": "magnetocrystalline anisotropy", "settings": {"functional": "r2SCAN", "self-consistent": false}}, "method": {"name": "magnetocrystalline anisotropy, for the crystal as relaxed in r²SCAN", "program": "dft"}, "notes": ["The remaining notes are on the crystal's structure and ground state.", "r²SCAN can choose the wrong magnetic order, or give one to a crystal that really has none."], "caution": "The crystal's structure or ground state is in some doubt; see the notes after the results.", "structure": {"cell": {"a": 7.055, "b": 5.747, "c": 5.432}, "sites": [["La", "2a", 0, 0.1443, 0], ["Mg", "4b", 0.2438, 0.3415, 0.4888], ["Mn", "2a", 0, 0.8069, 0.482], ["N", "2a", 0, 0.1206, 0.5231], ["N", "2a", 0, 0.7577, 0.1583], ["N", "4b", 0.2037, 0.6779, 0.6128]], "relaxed_in": "r²SCAN", "starting_structure": "a calculated one from the Alexandria database"}, "ground_state": {"method": "r²SCAN", "program": "dft", "energy_above_hull_meV_per_atom": 82, "magnetic_order": "ferromagnetic", "kind_of_order_is_decided_in_this_method": false}, "notes_on_the_results": {"notes": ["The anisotropy is not settled, since the spins' response to spin–orbit coupling comes out unstable in second variation. Self-consistent runs, which don't need that response, weren't made. An unstable response may be the method's fault, or the calculated collinear order may be no minimum.", "The remaining notes are on the crystal's structure and ground state.", "The magnetic order is undecided, since the lowest states are too close to rank with confidence.", "The gap depends on the order: in r²SCAN and on the same k-points, another state, with opposed spins and no net moment, has a gap that is 0.18 eV wider.", "Without a U, the gap in r²SCAN of a compound with moments on an open d shell can be several times too narrow."]}, "run_times": {"this_calculation": ["r²SCAN single point with force-theorem magnetic anisotropy, stopped by an error, 3 runs (16 atoms, 90 k-points, spin-polarised): 50 to 93 s each on 16 vCPUs, summing to 3.5 min.", "r²SCAN single point (16 atoms, 90 k-points, spin-polarised): 61 s on 4 vCPUs (AMD EPYC).", "pymatgen, Ewald sums of magnetic dipoles: 2 s on 4 vCPUs (AMD EPYC).", "Together these used 61 vCPU-minutes."]}}